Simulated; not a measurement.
{"formula": "Rb2TcI6", "space_group": "Fm-3m", "property": "band gap", "method": {"name": "HSE06, without phonons or spin–orbit coupling", "program": "dft", "known_error": "In our one test on a magnet of a 4d or 5d metal HSE06's gap was about 2 eV wider than the measured one, and in 44 magnetic insulators of 3d metals it missed by 0.7 eV on average."}, "notes": ["Whether the gap is direct is judged in the zone of the magnetic cell, which is twice as large as the crystal's primitive cell and folds its bands.", "Spin–orbit coupling, which is left out, may change this gap.", "The remaining notes are on the crystal's structure and ground state.", "r²SCAN+rVV10 can choose the wrong magnetic order, or give one to a crystal that really has none."], "caution": "The crystal's structure or ground state is in some doubt; see the notes after the results.", "structure": {"cell": {"a": 11.253}, "sites": [["Rb", "8c", 0.25, 0.25, 0.25], ["Tc", "4a", 0, 0, 0], ["I", "24e", 0.2432, 0, 0]], "relaxed_in": "r²SCAN+rVV10", "starting_structure": "a calculated one from the Materials Project"}, "values": {"band_gap_eV": 1.69, "gap_type": "direct", "least_direct_gap_eV": 1.69, "band_gap_with_spin_orbit_eV": null}, "ground_state": {"method": "r²SCAN+rVV10", "program": "dft", "energy_above_hull_meV_per_atom": 0, "band_gap_eV": 1.0, "band_gap_with_spin_orbit_eV": 0.86, "magnetic_order": "antiferromagnetic"}, "notes_on_the_results": {"notes": ["HSE06 with spin–orbit coupling isn't set up here for magnets. The change that the coupling makes in r²SCAN+rVV10 would leave a gap of 1.55 eV, but what it does to this partly filled shell there needn't hold in HSE06.", "The remaining notes are on the crystal's structure and ground state.", "In its magnetic order, a distortion strains the crystal by up to 0.2%, which is averaged out in the structure that is given.", "The ground state's band edges weren't searched for again with spin–orbit coupling, so its gap with that may be too wide."]}, "run_times": {"this_property": ["HSE06 single point with band energies (18 atoms, 18 k-points, bands at 4 k-points, spin-polarised): 62 s on 32 vCPUs (Intel Xeon)."]}}